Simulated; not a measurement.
{"formula": "SrS3", "space_group": "Aea2", "property": "band gap under pressure", "method": {"name": "r²SCAN+rVV10, from cells of slightly less and more volume with the shape and atoms relaxed, at 0 K", "program": "dft", "known_error": "In our tests of r²SCAN on nine mostly stiff crystals without moments, the gap's dE/d ln V was on average 1.0 eV from the measured one and its dE/dP 7 meV per GPa, though a soft crystal's error per GPa can be many times that."}, "notes": ["The remaining notes are on the crystal's structure and ground state.", "A real form can lie above another if it is made at high pressure or temperature. DFT can also misrank two forms, as r²SCAN puts rutile above anatase, and hcp Co above bcc.", "The gap in r²SCAN+rVV10 is typically 20 to 30% too narrow, by our tests."], "caution": "Some of these results are doubtful; see the notes after them.", "structure": {"cell": {"a": 6.825, "b": 8.121, "c": 7.088}, "sites": [["Sr", "4a", 0, 0, 0], ["S", "4a", 0, 0, 0.4635], ["S", "8b", 0.1394, 0.1673, 0.6405]], "relaxed_in": "r²SCAN+rVV10", "starting_structure": "a calculated one from the Materials Project"}, "values": {"gap_slope_with_pressure_meV_per_GPa": -36.5, "gap_slope_with_log_volume_eV": 1.31, "least_direct_gap_slope_with_log_volume_eV": 1.31, "hydrostatic_bulk_modulus_GPa": 36.0}, "ground_state": {"method": "r²SCAN+rVV10", "program": "dft", "energy_above_hull_meV_per_atom": 22, "band_gap_eV": 1.25, "magnetic_order": "none"}, "notes_on_the_results": {"notes": ["With 2% less and more volume (steps of 0.02 in ln V), and the shape and atoms relaxed, the pressure changes by +0.76 and −0.69 GPa, which is a bulk modulus of 36.0 GPa. Each 1% of volume changes a by 0.49%, b by 0.10% and c by 0.41%.", "The r²SCAN+rVV10 gap changes by −27 meV when squeezed and by +26 meV when stretched, so dE/d ln V is 1.31 eV and dE/dP is −36.5 meV per GPa.", "The gap stays direct, so the least direct gap has nearly the same slope.", "In this method a strain lowers the structure's energy, so it is mechanically unstable, and these results are for it with its symmetry kept.", "The remaining notes are on the crystal's structure and ground state.", "Another structure of this formula, one built by analogy with a form of BaS₃, in space group P-42_1m, lies 10 meV per atom below the crystal."]}, "run_times": {"this_property": ["r²SCAN+rVV10 relaxation in a fixed cell, 8 runs (8 atoms, 192 k-points): from 7 s (1 step) to 15 s (4 steps) on 16 vCPUs (AMD EPYC), summing to 79 s.", "r²SCAN+rVV10 single point with band energies, 3 runs (8 atoms, 60 k-points, bands at 34 k-points): 12 to 13 s each on 4 vCPUs (AMD EPYC), summing to 37 s.", "Together these used 24 vCPU-minutes."]}}